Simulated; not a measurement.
{"formula": "Ag3Sn", "space_group": "Pmmn", "property": "dilute substitutional solute", "of": {"solute": "Ba"}, "method": {"name": "r²SCAN supercell, relaxed in a fixed cell and corrected for its strain", "program": "dft", "known_error": "In pure non-magnetic metals, plain r²SCAN missed 22 measured heats of solution by 0.13 eV on average and up to 0.5, 32 changes of volume by 0.6 Å³ and up to 3.8, with transition metals' the worst, and 18 bindings with a vacancy by 0.07 eV and up to 0.2, and all three heats at saturation were 0.3 to 0.7 eV too high; no compound was checked."}, "notes": ["One atom of Ba took the place of one of Ag or Sn in a supercell of 48 atoms that repeats every 9.3 Å, and the atoms were relaxed in the fixed cell. Each of three unlike sites was calculated.", "No site between the atoms was calculated. Each relaxation kept its starting symmetry, so a lower form with less would have been missed. Zero-point motion and the entropy of vibrations are left out.", "An element's sites are numbered in the order in which the structure lists them.", "The values leave out spin–orbit coupling.", "The remaining notes are on the crystal's structure and ground state.", "r²SCAN puts grey tin, the reference for Sn, about 0.1 eV per atom too far below white tin, the metal (against the real difference in Mehl et al., arXiv:2010.07168). So a metal's formation energy can be about 0.1 eV too high for each Sn atom, as our fit to measured intermetallics also finds, with a wide scatter. That changes its energy above the hull only where elemental Sn is a competing phase."], "caution": "Some of these results are doubtful; see the notes after them.", "structure": {"origin_choice": 2, "cell": {"a": 4.801, "b": 6.005, "c": 5.219}, "sites": [["Ag", "2a", 0.25, 0.25, 0.1731], ["Ag", "4e", 0.25, 0.0004, 0.6623], ["Sn", "2b", 0.25, 0.75, 0.1679]], "relaxed_in": "r²SCAN", "starting_structure": "a measured one from the Crystallography Open Database"}, "values": {"replaces": "Ag", "site": ["Ag", "2a", 0.25, 0.25, 0.1731], "heat_of_solution_from_its_element_eV": 0.32, "chemical_potential_of_the_replaced_atom_for_that_heat_from_its_element_eV": 0.0, "heat_of_solution_at_saturation_eV": 2.53, "change_of_volume_Å3_per_solute_atom": 35.4}, "ground_state": {"method": "r²SCAN", "program": "dft", "energy_above_hull_meV_per_atom": 19, "magnetic_order": "none"}, "notes_on_the_results": {"notes": ["Its heat of solution on Ag1 is 0.32 eV, counted from bcc Ba (space group Im-3m). That is for the growth of the host that favours the solute most, with a chemical potential, counted from the element at 0 K, of 0.00 eV for Ag, in equilibrium with elemental Sn. It would be 0.41 eV on Sn and 0.56 eV on Ag2, in the growth that favours each. At saturation the heat on Ag1 is 2.53 eV, with chemical potentials, counted from the elements at 0 K, of −2.21 eV for Ba and 0.00 eV for Ag, in equilibrium with elemental Ag and solid BaAgSn₃ (structure by analogy). The higher that is, the less dissolves.", "Relaxing moves the nearest atoms: 8 Ag by 0.27 Å outwards on average; 4 Sn by 0.24 Å outwards on average. By the cell's stress and the host's bulk modulus, each atom of Ba would swell the crystal by 35.4 Å³, or 188% of a mean atom's volume. For the fixed cell's strain, 0.25 eV has been taken off its energy there. For so large a misfit, larger cells changed the heats by up to 0.2 eV in our tests. No moment was put on the solute."]}, "run_times": {"this_property": ["Choice of a supercell: 3 s on 16 vCPUs (Intel Xeon).", "r²SCAN single point, 9 runs: from 12 s (8 atoms, 1,134 k-points) to 5.7 min (48 atoms, 189 k-points) on 16 vCPUs (AMD EPYC), summing to 16 min.", "r²SCAN relaxation in a fixed cell, 6 runs (48 atoms, 18 k-points): from 44 s (5 steps) to 1.8 min (7 steps) on 16 vCPUs (AMD EPYC), summing to 6.2 min.", "Together these used 6.0 vCPU-hours.", "Its runs, timed or not, include those on the perfect crystal, but not any shared ones behind its elements' energies and its competing phases."]}}